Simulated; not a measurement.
{"formula": "Ba2GdCu3O7", "space_group": "Pmmm", "property": "altermagnetism and spin splitting", "method": {"name": "r²SCAN", "program": "dft", "known_error": "Its classing of a given order agreed with a second analysis for all 137 antiferromagnets in our tests, so it is as sure as the calculated order and structure."}, "notes": ["The remaining notes are on the crystal's structure and ground state.", "Without a U, r²SCAN can turn an insulating oxide or halide with moments into a metal.", "r²SCAN can give a metal moments that are too large, or that the real one lacks, and can choose the wrong order."], "values": {"is_altermagnet": false, "largest_spin_moment_within_a_sphere_μB": 6.88}, "measured": ["Measured: ordered moment 7.4 μB (for Gd, neutron diffraction)."], "structure": {"cell": {"a": 3.838, "b": 3.88, "c": 11.662}, "sites": [["Ba", "2q", 0, 0, 0.3187], ["Gd", "1a", 0, 0, 0], ["Cu", "1h", 0.5, 0.5, 0.5], ["Cu", "2t", 0.5, 0.5, 0.1479], ["O", "1d", 0.5, 0, 0.5], ["O", "2r", 0, 0.5, 0.1254], ["O", "2s", 0.5, 0, 0.1253], ["O", "2t", 0.5, 0.5, 0.3416]], "relaxed_in": "r²SCAN", "starting_structure": "a calculated one from the Materials Project"}, "ground_state": {"method": "r²SCAN", "program": "dft", "energy_above_hull_meV_per_atom": 6, "magnetic_order": "antiferromagnetic"}, "notes_on_the_results": {"notes": ["In the calculated order, spins are opposed in all of the Gd–Gd pairs at 3.84 Å and in all at 3.88 Å. The real crystal's pattern can be another.", "It isn't an altermagnet, since a translation takes one spin's atoms to the other's, which makes the two spins' bands the same at every k-point. None of the orders that were searched is one."]}}